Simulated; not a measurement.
{"series": "Responses to fields and strains: Hf0.5Zr0.5O2 with n Ba on cation sites and n anion vacancies, in a cell of 32 formula units, as a (001) film at 0% strain", "what_changes": "the number n", "about": "These values are gathered from the members' own records, and the series may have further members that aren't given here. A pair of members is compared in the methods that have both. The methods disagree on it if two put it in opposite orders, each by more than any stated margin, and it's otherwise too close to tell if one is within that margin. Signs are counted likewise. A percentage is null where the mean size is within the margin. Agreement between methods doesn't show that they're right.", "quantities": [{"quantity": "the polar phase's static permittivity normal to the film", "methods_and_checks": ["DFT, for one domain at 0 K, from structures that the learned potential PET-MAD proposed. Each functional has its own relaxations. Against measurements, the static permittivity of stress-free cells in r²SCAN+rVV10 had errors of −31 to +145% (8 values) in HfO2 and its alloys and −11 to +27% (6 values) in ZrO2 and its alloys."], "members": [{"member": "n = 0 (Hf16Zr16O64)", "r²SCAN+rVV10": 23.8, "r²SCAN": 24.6, "PBEsol": 24.6, "LDA": 23.0}, {"member": "n = 1 (Zr16Hf15BaO63)", "r²SCAN+rVV10": 24.9, "r²SCAN": 25.7, "PBEsol": 25.8, "LDA": 24.3}, {"member": "n = 2 (Hf15Zr15Ba2O62)", "r²SCAN+rVV10": 25.9, "r²SCAN": 26.8, "PBEsol": 26.9, "LDA": 25.3}], "agreement": {"margin": 0.3, "all methods": {"on_each_member's_sign": {"agree": 3, "disagree": 0}, "on_each_pair's_order": {"agree": 3, "disagree": 0}}, "r²SCAN against r²SCAN+rVV10": {"on_each_member's_sign": {"agree": 3, "disagree": 0}, "on_each_pair's_order": {"agree": 3, "disagree": 0}, "mean_difference": 0.833, "mean_absolute_difference_as_percent_of_the_mean_size": 3.4}, "PBEsol against r²SCAN+rVV10": {"on_each_member's_sign": {"agree": 3, "disagree": 0}, "on_each_pair's_order": {"agree": 3, "disagree": 0}, "mean_difference": 0.9, "mean_absolute_difference_as_percent_of_the_mean_size": 3.6, "mean_absolute_difference_in_changes_between_members_as_percent_of_their_mean_size": 9.5}, "LDA against r²SCAN+rVV10": {"on_each_member's_sign": {"agree": 3, "disagree": 0}, "on_each_pair's_order": {"agree": 3, "disagree": 0}, "mean_difference": -0.667, "mean_absolute_difference_as_percent_of_the_mean_size": 2.7, "mean_absolute_difference_in_changes_between_members_as_percent_of_their_mean_size": 9.5}}}, {"quantity": "the polar phase's e33, in C/m²", "methods_and_checks": ["DFT, for one domain at 0 K, from structures that the learned potential PET-MAD proposed. Each functional has its own relaxations. Signs are for an axis along the polarisation, as counted from the fluorite structure. This quantity wasn't checked against measurements in HfO2 or ZrO2."], "members": [{"member": "n = 0 (Hf16Zr16O64)", "r²SCAN+rVV10": -1.52, "r²SCAN": -1.38, "PBEsol": -1.44, "LDA": -1.61}, {"member": "n = 1 (Zr16Hf15BaO63)", "r²SCAN+rVV10": -1.51, "r²SCAN": -1.35, "PBEsol": -1.43, "LDA": -1.65}, {"member": "n = 2 (Hf15Zr15Ba2O62)", "r²SCAN": -1.4, "PBEsol": -1.51, "LDA": -1.77}]}, {"quantity": "the polar phase's d33 with its plane clamped, in pm/V", "methods_and_checks": ["DFT, for one domain at 0 K, from structures that the learned potential PET-MAD proposed. Each functional has its own relaxations. Signs are for an axis along the polarisation, as counted from the fluorite structure. This quantity wasn't checked against measurements in HfO2 or ZrO2."], "members": [{"member": "n = 0 (Hf16Zr16O64)", "r²SCAN+rVV10": -3.88, "r²SCAN": -3.49, "PBEsol": -3.83, "LDA": -4.16}, {"member": "n = 1 (Zr16Hf15BaO63)", "r²SCAN+rVV10": -4.17, "r²SCAN": -3.7, "PBEsol": -4.08, "LDA": -4.59}, {"member": "n = 2 (Hf15Zr15Ba2O62)", "r²SCAN": -4.28, "PBEsol": -4.81, "LDA": -5.45}]}, {"quantity": "the tetragonal phase's static permittivity normal to the film, with its fourfold axis in the film's plane", "methods_and_checks": ["DFT, for one domain at 0 K, from structures that the learned potential PET-MAD proposed. Each functional has its own relaxations. Against measurements, the static permittivity of stress-free cells in r²SCAN+rVV10 had errors of −31 to +145% (8 values) in HfO2 and its alloys and −11 to +27% (6 values) in ZrO2 and its alloys."], "members": [{"member": "n = 0 (Hf16Zr16O64)", "r²SCAN+rVV10": 91.2, "r²SCAN": 117.8, "PBEsol": 100.1, "LDA": 71.7}, {"member": "n = 1 (Zr16Hf15BaO63)", "note": "In every method the tetragonal cell has distorted with the cell's own period, and only 41 to 55% of the Hf and Zr that could have eight bonds keep them. That can halve its permittivity.", "r²SCAN": 37.4, "PBEsol": 36.8, "LDA": 34.4}, {"member": "n = 2 (Hf15Zr15Ba2O62)", "note": "In every method the tetragonal cell has distorted with the cell's own period, and only 31 to 40% of the Hf and Zr that could have eight bonds keep them. That can halve its permittivity.", "r²SCAN+rVV10": 30.9, "r²SCAN": 32.3, "PBEsol": 32.1, "LDA": 30.2}]}, {"quantity": "the monoclinic phase's static permittivity normal to the film, with its long axis (when stress-free) along the film's normal and its twofold axis in the film's plane", "methods_and_checks": ["DFT, for one domain at 0 K, from structures that the learned potential PET-MAD proposed. Each functional has its own relaxations. Against measurements, the static permittivity of stress-free cells in r²SCAN+rVV10 had errors of −31 to +145% (8 values) in HfO2 and its alloys and −11 to +27% (6 values) in ZrO2 and its alloys."], "members": [{"member": "n = 0 (Hf16Zr16O64)", "r²SCAN+rVV10": 15.4, "r²SCAN": 15.8, "PBEsol": 16.1, "LDA": 15.2}, {"member": "n = 1 (Zr16Hf15BaO63)", "r²SCAN+rVV10": 16.1, "r²SCAN": 16.5, "PBEsol": 16.7, "LDA": 15.8}, {"member": "n = 2 (Hf15Zr15Ba2O62)", "r²SCAN+rVV10": 16.5, "r²SCAN": 17.0, "PBEsol": 17.2, "LDA": 16.1}], "agreement": {"margin": 0.2, "all methods": {"on_each_member's_sign": {"agree": 3, "disagree": 0}, "on_each_pair's_order": {"agree": 3, "disagree": 0}}, "r²SCAN against r²SCAN+rVV10": {"on_each_member's_sign": {"agree": 3, "disagree": 0}, "on_each_pair's_order": {"agree": 3, "disagree": 0}, "mean_difference": 0.433, "mean_absolute_difference_as_percent_of_the_mean_size": 2.7, "mean_absolute_difference_in_changes_between_members_as_percent_of_their_mean_size": 9.1}, "PBEsol against r²SCAN+rVV10": {"on_each_member's_sign": {"agree": 3, "disagree": 0}, "on_each_pair's_order": {"agree": 3, "disagree": 0}, "mean_difference": 0.667, "mean_absolute_difference_as_percent_of_the_mean_size": 4.2, "mean_absolute_difference_in_changes_between_members_as_percent_of_their_mean_size": 9.1}, "LDA against r²SCAN+rVV10": {"on_each_member's_sign": {"agree": 3, "disagree": 0}, "on_each_pair's_order": {"agree": 3, "disagree": 0}, "mean_difference": -0.3, "mean_absolute_difference_as_percent_of_the_mean_size": 1.9, "mean_absolute_difference_in_changes_between_members_as_percent_of_their_mean_size": 18.2}}}]}